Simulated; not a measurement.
{"formula": "NaTc12Br25", "space_group": "P-1", "property": "relaxed structure and formation energy", "method": {"name": "r²SCAN+rVV10", "program": "dft", "known_error": "On layered crystals in our tests, it missed measured formation enthalpies by 0.08 eV per atom and volumes by 1.9% on average. Its competing phases and elements may have used any of our builds. Put on one zero, their energies agreed within 0.13 meV per atom in nine of ten, but about one magnetic run in fifty ended in another state."}, "notes": ["The hull is built from a list of measured and predicted phases of these elements, in the same method. Most of those were relaxed by a learned potential and then loosely by DFT, which in a few left the potential's cell as it was.", "In our tests the cohesive energies of 22 transition metals missed by 0.4 eV per atom on average, and a compound carries its elements' errors in proportion.", "The density takes Tc's mass number as 98.", "A label such as Tc1 counts that element's sites, in the structure's order.", "The formation energy is relative to bcc Na, hcp Tc and solid Br₂.", "Our list of phases has no other structure of this formula, so none was compared.", "Technetium has no stable isotope, so this crystal is radioactive.", "The gap of a halide in r²SCAN+rVV10 is typically 25 to 35% too narrow, by our tests."], "structure": {"cell": {"a": 9.514, "b": 10.536, "c": 11.236, "alpha": 83.9, "beta": 74.32, "gamma": 87}, "sites": [["Na", "1a", 0, 0, 0], ["Tc", "2i", 0.2513, 0.1178, 0.2799], ["Tc", "2i", 0.2654, 0.2984, 0.428], ["Tc", "2i", 0.3257, 0.2524, 0.1206], ["Tc", "2i", 0.3426, 0.4312, 0.266], ["Tc", "2i", 0.4304, 0.7268, 0.8091], ["Tc", "2i", 0.4925, 0.1412, 0.3532], ["Br", "1e", 0.5, 0.5, 0], ["Br", "2i", 0.0311, 0.2179, 0.412], ["Br", "2i", 0.0927, 0.957, 0.2332], ["Br", "2i", 0.1281, 0.4154, 0.6036], ["Br", "2i", 0.1391, 0.4287, 0.1645], ["Br", "2i", 0.1578, 0.7444, 0.8848], ["Br", "2i", 0.23, 0.2066, 0.9405], ["Br", "2i", 0.2685, 0.6525, 0.3149], ["Br", "2i", 0.2901, 0.9744, 0.5916], ["Br", "2i", 0.4056, 0.5261, 0.7206], ["Br", "2i", 0.435, 0.8447, 0.9862], ["Br", "2i", 0.4463, 0.9505, 0.26], ["Br", "2i", 0.4714, 0.2788, 0.524]], "relaxed_in": "r²SCAN+rVV10", "before_relaxation": {"source": "a measured one from the Crystallography Open Database", "space_group": "P-1", "cell": {"a": 9.517, "b": 10.523, "c": 11.141, "alpha": 83.67, "beta": 73.73, "gamma": 87.49}, "sites": [["Na", "1a", 0, 0, 0], ["Tc", "2i", 0.2498, 0.1157, 0.282], ["Tc", "2i", 0.2629, 0.2966, 0.4335], ["Tc", "2i", 0.327, 0.2534, 0.1194], ["Tc", "2i", 0.3428, 0.432, 0.268], ["Tc", "2i", 0.4288, 0.7259, 0.8085], ["Tc", "2i", 0.491, 0.139, 0.3573], ["Br", "1e", 0.5, 0.5, 0], ["Br", "2i", 0.0305, 0.216, 0.4151], ["Br", "2i", 0.0918, 0.9551, 0.2344], ["Br", "2i", 0.1255, 0.4128, 0.6104], ["Br", "2i", 0.1404, 0.4268, 0.1675], ["Br", "2i", 0.1564, 0.7418, 0.8836], ["Br", "2i", 0.2331, 0.2081, 0.9382], ["Br", "2i", 0.2695, 0.6524, 0.3181], ["Br", "2i", 0.2913, 0.9752, 0.5887], ["Br", "2i", 0.4064, 0.5262, 0.7185], ["Br", "2i", 0.4335, 0.8424, 0.9868], ["Br", "2i", 0.4458, 0.9517, 0.2587], ["Br", "2i", 0.4688, 0.2781, 0.5276]]}}, "values": {"formation_energy_eV_per_atom": -0.564, "energy_above_hull_meV_per_atom": 0, "cohesive_energy_eV_per_atom": 3.67, "band_gap_eV": 1.2, "gap_is_direct": true, "least_direct_gap_eV": 1.2, "density_g_per_cm3": 4.92, "volume_Å3_per_atom": 28.37, "magnetic_order": "none", "dimensions_of_bonding": 2, "is_polar": false, "nearest_neighbours_Å": {"Tc–Tc": 2.14, "Tc–Br": 2.46, "Na–Br": 2.97}, "neighbours": {"Na": "6 Br (2 at 2.97, 2 at 3.06 and 2 at 3.23 Å) [NaBr₆ octahedron, angles 72 to 108°]", "Tc1 and Tc2": "3 Tc (1 at 2.14 to 2.16 and 2 at 2.66 to 2.69 Å) and 3 Br at 2.46 to 2.51 Å", "Tc3, Tc4, Tc5 and Tc6": "3 Tc (1 at 2.14 to 2.16 and 2 at 2.66 to 2.67 Å) and 4 Br (3 at 2.47 to 2.53 and 1 at 2.99 to 3.25 Å) [TcBr₄, all to one side, with angles of 74 to 156°; more Br from 3.59 Å]", "Br1": "6 Tc (2 at 2.99, 2 at 3.14 and 2 at 3.20 Å)", "Br2, Br5, Br10, Br11, Br12 and Br13": "2 Tc at 2.47 to 2.51 Å (64 to 66° apart)", "Br3, Br6 and Br7": "1 Tc at 2.51 to 2.53 Å and 1 Na at 2.97 to 3.23 Å", "Br4 and Br8": "1 Tc at 2.46 to 2.48 Å", "Br9": "2 Tc at 2.53 and 3.25 Å (93° apart)"}, "lowest_mixture_of_other_formulas": [{"formula": "TcBr4", "space_group": "Pbca", "share_of_atoms": 0.789, "formation_energy_eV_per_atom": -0.566, "structure_is_from": "the Materials Project"}, {"formula": "Tc", "share_of_atoms": 0.158}, {"formula": "NaBr", "space_group": "Fm-3m", "share_of_atoms": 0.053, "formation_energy_eV_per_atom": -1.8, "structure_is_from": "the Materials Project"}], "energy_above_that_mixture_meV_per_atom": -22}, "measured": ["Measured at 100 K: a = 9.517 Å, b = 10.523 Å, c = 11.141 Å, α = 83.67°, β = 73.73° and γ = 87.49° (Johnstone et al., Inorganic Chemistry, 2013; COD 4334987). The relaxed volume is 1.3% larger. In the measured cell, the relaxed fractional coordinates put every atom within 0.08 Å of its measured place.", "Measured: volume 28.01 Å³/atom (100 K, diffraction)."], "notes_on_the_results": {"notes": ["DFT reaches this structure both by itself and after a learned potential has taken the relaxation's first steps. No distortion of lower symmetry was looked for, except any that an order of spins or orbitals brings, so the crystal may be unstable against one.", "Through its 6 Br, Na shares corners with 6 Tc. Through its 3 to 4 Br, each Tc shares edges with 0 to 2 Tc, and corners with 0 to 1 Na and 2 to 3 Tc (Tc–Br–Tc 65 to 180°).", "The strongest bonds, judged by their lengths, form layers, and the shortest contact between those is Tc–Br at 3.25 Å.", "The relaxed crystal is itself among the listed phases, one from the Materials Project, and the Materials Project or the COD lists a sample in its space group.", "No lower state came from starting with parallel or opposed spins.", "The band gap is direct, at the zone-boundary point k = (0, 0.5, 0). The valence bands are as high at the zone-boundary point k = (0, 0.5, 0.5), to within 0.01 eV. Here k is in the reciprocal axes of the conventional cell."]}, "run_times": {"relaxation_and_ground_state": ["The learned potential PET-MAD, first guess at the structure, which DFT may not use (38 atoms): 18 s on 4 vCPUs (AMD EPYC).", "r²SCAN+rVV10 single point, 4 runs (38 atoms, 12 k-points): from 11 s (light settings) to 30 s (spin-polarised, light settings) on 16 vCPUs (AMD EPYC), summing to 86 s.", "r²SCAN+rVV10 relaxation, 3 runs (38 atoms): from 19 s (8 k-points, 6 steps) to 39 s (12 k-points, 9 steps) on 16 vCPUs (AMD EPYC), summing to 86 s.", "r²SCAN+rVV10 single point with band energies, 2 runs (38 atoms, 12 k-points): 33 s (bands at 44 k-points) and 45 s (bands at 69 k-points) on 16 vCPUs (AMD EPYC).", "Together these used 68 vCPU-minutes."]}}